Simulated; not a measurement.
{"formula": "K2Au(HF2)F4", "space_group": "P-1", "property": "band gap", "method": {"name": "HSE06, without phonons or spin–orbit coupling, but for the values that name the coupling", "program": "dft", "known_error": "In our one test on a compound with trivalent Cu, Ag or Au, the mixed-valent AgO, HSE06's gap was a few tenths of an eV narrower than the measured one, though it often overstates other metals' gaps between d levels."}, "notes": ["If this gap lies between the filled and the empty d levels of Au, excitations within that shell can absorb light far below it.", "HSE06's band edges were sought on its k-mesh, at points where the ground state's bands lie at or near their edges, and where its own levels pointed to a narrower gap. So a place that symmetry doesn't fix is usually taken from those bands, and is only rough.", "The change that spin–orbit coupling makes to the gap is from HSE06 made self-consistent with it.", "Coordinates of k are in the reciprocal axes of the conventional cell."], "structure": {"cell": {"a": 4.952, "b": 6.135, "c": 6.497, "alpha": 103.46, "beta": 104.77, "gamma": 109.96}, "sites": [["K", "2i", 0.444, 0.2865, 0.6786], ["Au", "1a", 0, 0, 0], ["H", "1g", 0, 0.5, 0.5], ["F", "2i", 0.1097, 0.41, 0.3943], ["F", "2i", 0.134, 0.9088, 0.262], ["F", "2i", 0.4152, 0.2405, 0.0731]], "relaxed_in": "r²SCAN", "starting_structure": "a calculated one from the Alexandria database"}, "values": {"band_gap_eV": 4.72, "gap_type": "indirect", "valence_top_at": "zone-boundary point k = (0.5, 0, −0.5)", "conduction_bottom_at": "near k = (−0.28, 0.47, 0.28)", "least_direct_gap_eV": 4.77, "least_direct_gap_at": "zone-boundary point k = (0.5, 0, −0.5)", "band_gap_with_spin_orbit_eV": 4.64, "least_direct_gap_with_spin_orbit_eV": 4.68}, "ground_state": {"method": "r²SCAN", "program": "dft", "energy_above_hull_meV_per_atom": 39, "band_gap_eV": 3.14, "band_gap_with_spin_orbit_eV": 2.98, "magnetic_order": "none"}, "notes_on_the_results": {"notes": ["In hindsight, the test on AgO probably shows no error of HSE06's."]}, "run_times": {"this_property": ["HSE06 single point with band energies, 2 runs (10 atoms, 36 k-points): 12 s (bands at 2 k-points) and 20 s (bands at 8 k-points) on 16 vCPUs (Intel Xeon).", "HSE06+SOC single point with band energies (10 atoms, 36 k-points, bands at 2 k-points): 96 s on 16 vCPUs (Intel Xeon).", "Together these used 34 vCPU-minutes."]}}